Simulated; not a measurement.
{"formula": "Ca2Ni3Si2", "space_group": "C2/m", "property": "Bader charges", "method": {"name": "r²SCAN, with Bader's analysis of the density", "program": "our DFT code", "known_error": "In our tests on over 100 crystals, our DFT code's and VASP's mean charges of an element differed by 0.01 e in the median, and by about 0.3 e at most, in perchlorates, where our DFT code's match a calculation with all the electrons."}, "notes": ["Sites are numbered by element in the order of the structure's list, and are given only where an element's atoms differ by 0.05 e or more.", "A Bader charge is not an oxidation state: in a salt it's usually smaller, and in an alloy it also counts how the atoms share the space.", "Our own script averages the atoms' charges, and gives any maximum of the density on a bond between two like atoms of a non-metal or metalloid to those atoms.", "Electrons between the atoms, as in an electride, count as an atom's unless the density has a maximum there."], "structure": {"cell": {"a": 10.716, "b": 3.771, "c": 6.641, "beta": 118.34}, "sites": [["Ca", "4i", 0.3649, 0, 0.2468], ["Ni", "2a", 0, 0, 0], ["Ni", "4i", 0.1611, 0, 0.4246], ["Si", "4i", 0.3684, 0, 0.7777]], "relaxed_in": "r²SCAN", "starting_structure": "a calculated one from the Alexandria database"}, "values": {"mean_charges_e": {"Ca": 1.34, "Ni": -0.67, "Si": -0.33}, "charges_of_unlike_sites_e": {"Ni1": -0.58, "Ni2": -0.72}, "mean_basin_volumes_Å3": {"Ca": 14.1, "Ni": 17.5, "Si": 18.8}}, "ground_state": {"method": "r²SCAN", "program": "our DFT code", "energy_above_hull_meV_per_atom": 52, "magnetic_order": "none"}, "notes_on_the_results": {"notes": ["The remaining notes are on the crystal's structure and ground state.", "Another structure of this formula, one built by analogy with a form of Ca₂Ni₃Ge₂, in space group Pmma, lies 43 meV per atom below the crystal."]}, "run_times": {"this_property": ["Our DFT code, r²SCAN single point with Bader charges (7 atoms, 800 k-points): 16 s on 16 vCPUs (Intel Xeon)."]}}